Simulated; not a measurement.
{"formula": "Sr2Nb2O7", "space_group": "Cmc2_1", "property": "relaxed structure and ground state", "method": {"name": "r²SCANh", "program": "dft", "in_general": "The crystal is relaxed with density functional theory in a plane-wave PAW code, using r²SCANh, a hybrid of r²SCAN with a tenth of exact exchange, with spin. DFT starts from a learned potential's guess (PET-MAD or PET-OMat) where that lies near the starting structure, and from the starting structure too where the guess goes far. A few collinear magnetic orders are tried wherever a moment survives, and the relaxation keeps the starting symmetry unless such an order lowers it. All this is at 0 K, for perfectly ordered crystals, without zero-point energy, spin–orbit coupling, a Hubbard U or long-range dispersion forces. Here r²SCAN relaxes each crystal first and searches its magnetic orders. r²SCANh then relaxes it again on a coarser k-mesh, and its energy is corrected to the usual mesh by the change that r²SCAN shows between the two. That leaves an error of about 2 meV per atom in an insulator, and up to 20 in a metal. Where both functionals give a crystal no moments and a gap of over 0.15 eV, and r²SCAN shows that the coarser mesh displaces its structure, that is corrected in the same way."}, "structure": {"cell": {"a": 3.951, "b": 26.84, "c": 5.72}, "sites": [["Sr", "4a", 0, 0.0515, 0], ["Sr", "4a", 0, 0.2079, 0.4349], ["Nb", "4a", 0, 0.3384, 0.4681], ["Nb", "4a", 0, 0.442, 0.9988], ["O", "4a", 0, 0.0485, 0.5258], ["O", "4a", 0, 0.1507, 0.0029], ["O", "4a", 0, 0.2859, 0.6802], ["O", "4a", 0, 0.3003, 0.2067], ["O", "4a", 0, 0.39, 0.7939], ["O", "4a", 0, 0.4072, 0.3017], ["O", "4a", 0, 0.4925, 0.7524]], "relaxed_in": "r²SCANh", "starting_structure": "a measured one from the Crystallography Open Database", "before_relaxation": {"space_group": "Cmc2_1", "cell": {"a": 3.933, "b": 26.726, "c": 5.683}, "sites": [["Sr", "4a", 0, 0.0516, 0], ["Sr", "4a", 0, 0.2059, 0.437], ["Nb", "4a", 0, 0.3381, 0.4685], ["Nb", "4a", 0, 0.4423, 0.9971], ["O", "4a", 0, 0.05, 0.5283], ["O", "4a", 0, 0.15, 0.0103], ["O", "4a", 0, 0.287, 0.6873], ["O", "4a", 0, 0.299, 0.2033], ["O", "4a", 0, 0.387, 0.8023], ["O", "4a", 0, 0.408, 0.2983], ["O", "4a", 0, 0.493, 0.7493]]}}, "values": {"volume_Å3_per_atom": 13.79, "density_g_per_cm3": 5.18, "formation_energy_eV_per_atom": -3.212, "band_gap_eV": 4.05, "least_direct_gap_eV": 4.24, "magnetic_order": "none"}, "measured": ["Measured at an unlisted temperature: a = 3.933 Å, b = 26.726 Å and c = 5.683 Å (Ishizawa et al., Acta Crystallographica B 31, 1912, 1975; COD 2106522). The relaxed volume is 1.5% larger. In the measured cell, the relaxed fractional coordinates put every atom within 0.09 Å of its measured place."], "notes_on_the_results": {"notes": ["Relaxed Sr₂Nb₂O₇: space group Cmc2_1, 22 atoms in the primitive cell, 13.79 Å³ per atom, 5.18 g/cm³", "Neighbours: Sr1 has 12 O at 2.53 to 3.03 Å [SrO₁₂ cuboctahedron]. Sr2 has 9 O (7 at 2.46 to 2.91 and 2 at 3.39 Å) [1 more O at 3.59 Å]. Nb1 has 6 O at 1.81 to 2.32 Å [NbO₆ octahedron, uneven bonds, angles 80 to 99°]. Nb2 has 6 O (5 at 1.82 to 2.00 and 1 at 2.28 Å) [NbO₆ octahedron, uneven bonds, angles 79 to 102°]. O1 has 2 Nb at 2.00 Å (163° apart) and 3 Sr (1 at 2.69, 1 at 2.71 and 1 at 3.01 Å). O2 has 2 Nb at 2.01 Å (160° apart) and 2 Sr at 2.66 and 2.91 Å. O3 and O4 have 1 Nb at 1.81 to 1.86 Å and 3 Sr at 2.46 to 2.80 Å. O5 has 2 Nb at 1.82 and 2.32 Å (167° apart) and 4 Sr (2 at 3.03 and 2 at 3.39 Å). O6 has 2 Nb at 1.97 and 2.08 Å (146° apart) and 2 Sr at 2.53 Å. O7 has 2 Nb at 1.96 and 2.28 Å (173° apart) and 4 Sr (2 at 2.72 and 2 at 2.90 Å). The shortest Sr–Nb distance is 3.48 Å, Nb–Nb 3.86 Å and Sr–Sr 3.95 Å.", "Formation energy: −3.212 eV per atom, from fcc Sr (space group Fm-3m, ferromagnetic in the lowest state that our search found in r²SCANh, unlike the real metal; the moments lower it by about 15 meV per atom), bcc Nb (space group Im-3m) and O₂ molecules.", "Magnetism: no moments.", "r²SCAN had relaxed the crystal to 13.88 Å³ per atom.", "Band gap (r²SCANh): 4.05 eV, indirect, from the zone-boundary point k = (0.5, 0.5, 0) to Γ. The least direct gap is 4.24 eV, at Γ. On this structure r²SCAN's gap is 3.24 eV, and its least direct gap is 3.41 eV. Here k is in the reciprocal axes of the conventional cell."]}, "run_times": {"this_calculation": ["r²SCAN single point, 3 runs (22 atoms): from 14 s (15 k-points) to 28 s (160 k-points) on 4 vCPUs (AMD EPYC), summing to 60 s.", "r²SCAN single point (22 atoms, 160 k-points): 50 s on 16 vCPUs (Intel Xeon).", "r²SCAN relaxation (22 atoms, 40 k-points, 8 steps): 25 s on 4 vCPUs (AMD EPYC 9R45).", "r²SCANh relaxation (22 atoms, 15 k-points, 5 steps): 23 s on 16 vCPUs (AMD EPYC).", "r²SCAN single point with band energies (22 atoms, 40 k-points, bands at 62 k-points): 11 s on 16 vCPUs (AMD EPYC).", "r²SCAN single point with band energies (22 atoms, 40 k-points, bands at 10 k-points): 12 s on 4 vCPUs (AMD EPYC).", "r²SCANh single point with band energies (22 atoms, 36 k-points, bands at 1 k-point): 43 s on 16 vCPUs (Intel Xeon).", "Together these used 40 vCPU-minutes."]}}